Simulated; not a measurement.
{"formula": "MnB2S4O16", "space_group": "P2_1/c", "property": "band gap and magnetic moments under pressure", "method": {"name": "r²SCAN+U (U = 1.7 eV on Mn), from cells of slightly less and more volume with the shape and atoms relaxed, at 0 K", "program": "dft", "known_error": "In our tests of r²SCAN on nine mostly stiff crystals without moments, the gap's dE/d ln V was on average 1.0 eV from the measured one and its dE/dP 7 meV per GPa, though a soft crystal's error per GPa can be many times that, and those tests say nothing of a magnet's slopes."}, "notes": ["The remaining notes are on the crystal's structure and ground state.", "In our tests on oxides of divalent Mn or Ni, the gap in r²SCAN with a U was mostly too narrow, by up to 1.8 eV.", "r²SCAN+U can choose the wrong magnetic order, or give one to a crystal that really has none."], "values": {"gap_slope_with_pressure_meV_per_GPa": -65.6, "gap_slope_with_log_volume_eV": 2.1, "least_direct_gap_slope_with_log_volume_eV": 2.03, "log_moment_slope_with_log_volume": 0.01, "hydrostatic_bulk_modulus_GPa": 32.0}, "structure": {"cell": {"a": 8.148, "b": 7.937, "c": 9.979, "beta": 119.12}, "sites": [["Mn", "2a", 0, 0, 0], ["B", "4e", 0.2792, 0.025, 0.6395], ["S", "4e", 0.0415, 0.5866, 0.8552], ["S", "4e", 0.4384, 0.1696, 0.1509], ["O", "4e", 0.0411, 0.744, 0.9264], ["O", "4e", 0.0671, 0.5965, 0.723], ["O", "4e", 0.1395, 0.512, 0.1907], ["O", "4e", 0.1935, 0.0311, 0.4698], ["O", "4e", 0.2928, 0.042, 0.0824], ["O", "4e", 0.3589, 0.1869, 0.7051], ["O", "4e", 0.4144, 0.6103, 0.1889], ["O", "4e", 0.4798, 0.7262, 0.4381]], "relaxed_in": "r²SCAN+U (U = 1.7 eV on Mn)", "starting_structure": "a calculated one from the Open Quantum Materials Database"}, "ground_state": {"method": "r²SCAN+U", "program": "dft", "energy_above_hull_meV_per_atom": 0, "band_gap_eV": 5.63, "magnetic_order": "antiferromagnetic"}, "notes_on_the_results": {"notes": ["With 2% less and more volume (steps of 0.02 in ln V), and the shape and atoms relaxed, in the same magnetic order, the pressure changes by +0.69 and −0.59 GPa, which is a bulk modulus of 32.0 GPa. Each 1% of volume changes a by 0.92%, b by 0.10% and c by 0.51%, and the angles too.", "The r²SCAN+U gap changes by −45 meV when squeezed and by +39 meV when stretched, so dE/d ln V is 2.10 eV and dE/dP is −65.6 meV per GPa.", "The least direct gap changes by −44 meV when squeezed and by +38 meV when stretched, so its dE/d ln V is 2.03 eV and its dE/dP is −63.5 meV per GPa.", "The integral of the spin density's size, which is 0.22 μB per atom, changes by −0.02% when squeezed and by +0.02% when stretched, so d ln m/d ln V is 0.01."]}, "run_times": {"this_property": ["r²SCAN+U relaxation in a fixed cell, 9 runs (46 atoms, 72 k-points, spin-polarised): from 74 s (2 steps) to 3.5 min (7 steps) on 16 vCPUs (AMD EPYC), summing to 23 min.", "r²SCAN+U single point with band energies, 3 runs (46 atoms, 72 k-points, bands at 68 k-points, spin-polarised): 92 to 98 s each on 16 vCPUs (AMD EPYC), summing to 4.7 min.", "Together these used 7.3 vCPU-hours."]}}